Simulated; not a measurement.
{"formula": "CsTlTe2", "space_group": "I4/mcm", "property": "refractive index and optical absorption", "method": {"name": "r²SCAN+rVV10 by independent particles, moved to HSE06's gap, without excitons, local fields, phonons or spin–orbit coupling", "program": "dft", "known_error": "In our tests on 54 crystals with direct gaps over 1.2 eV, it missed the refractive index measured below the gap by 3% on average, while Abbe numbers were about a quarter too high, and absorption near the edge was often only half the measured."}, "notes": ["If p, d or f levels of Tl and Te form a band edge, spin–orbit coupling mixes them, which can brighten a weak or forbidden transition, though not one that parity forbids, and can shrink the spread between polarisations.", "The onsets share the error of HSE06's gap. In our tests on 56 compounds of Tl, Pb or Bi, HSE06 without spin–orbit coupling missed the measured gap by 0.5 eV on average, and was usually too wide.", "Coordinates of k are in the reciprocal axes of the conventional cell.", "The remaining notes are on the crystal's structure and ground state.", "Without spin–orbit coupling, a narrow gap in r²SCAN+rVV10 of a compound of Sb, Te, Hg or Tl can be too wide as well as too narrow.", "With spin–orbit coupling a gap in r²SCAN+rVV10 is usually too narrow, so it needn't be nearer the real one than the gap without."], "caution": "Some of these results are doubtful; see the notes after them.", "structure": {"cell": {"a": 9.092, "c": 7.629}, "sites": [["Cs", "4a", 0, 0, 0.25], ["Tl", "4b", 0, 0.5, 0.25], ["Te", "8h", 0.1698, 0.6698, 0]], "relaxed_in": "r²SCAN+rVV10", "starting_structure": "a calculated one from the Open Quantum Materials Database"}, "values": {"refractive_index_at_long_wavelengths": 2.83, "electronic_permittivity": 7.99, "refractive_index_at_589_nm": 4.02, "refractive_index_at_589_nm_by_polarisation": {"across c": 3.94, "along c": 4.23}, "birefringence_at_long_wavelengths": 0.352, "birefringence_at_589_nm": 0.288, "abbe_number": null, "onset_of_direct_absorption_at_1_per_μm_eV": 1.87, "onset_above_band_gap_eV": 0.93, "onset_of_direct_absorption_at_10_per_μm_eV": 2.06, "direct_absorption_at_589_nm_per_μm": 15, "efficiency_of_an_ideal_solar_cell_0.5_μm_thick_by_direct_absorption_percent": 10.8}, "ground_state": {"method": "r²SCAN+rVV10", "program": "dft", "energy_above_hull_meV_per_atom": 11, "magnetic_order": "none"}, "notes_on_the_results": {"notes": ["Every transition is moved up by 0.50 eV, which makes the least direct gap 1.52 eV, as in HSE06. The band gap in HSE06 is 0.93 eV, and without phonons nothing is absorbed between the two.", "The transition across r²SCAN+rVV10's least direct gap, at the zone-boundary point k = (1, 0, 0), is forbidden or nearly so: its Kane energy 2|p|²/m is under 0.01 eV. The first transition at that point whose mean Kane energy is 1 eV or more lies 0.77 eV higher.", "Direct absorption that is under 1 per μm, but can still matter in a thick piece, begins at the least direct gap of 1.52 eV.", "Some polarisation reaches 1 per μm at 1.85 eV, and at 1.94 eV all of them do, a spread of 0.10 eV. By axis, it is first reached at 1.85 eV across c and 1.94 eV along c.", "Up to 9 eV, the mean ε₂, smoothed by 0.1 eV, has peaks of 12 at 2.9 eV and 11 at 5.8 eV.", "Light of 589 nm lies above the direct gap, so the index there is the real part of a complex one, which we haven't tested and which can change fast with the wavelength. The mean index rises by 0.1059 from 656 to 486 nm, for an Abbe number of 28.5, which doesn't count, since the crystal absorbs at or near those wavelengths.", "Sunlight (AM1.5G) offers 51.6 mA/cm² above the band gap of 0.93 eV, of which a film 500 nm thick on a mirror, with no reflection at its front, absorbs 18.9 by direct transitions. With only the radiative loss of a perfect absorber with that gap, a film's efficiency would be 10.8%. With so indirect a gap a real film also absorbs with a phonon's help, as silicon does, and could be far more efficient.", "Spin–orbit coupling, which is left out, narrows the band gap by 0.28 eV, but hardly changes the least direct one. A solar cell's efficiency could be far from this one."]}, "run_times": {"this_property": ["HSE06 single point with band energies (8 atoms, 45 k-points, bands at 5 k-points): 12 s on 16 vCPUs (AMD EPYC).", "r²SCAN+rVV10 single point with independent-particle optics (8 atoms, 5×5×5 k-mesh, 108 bands, k·p interpolation between the k-points): 64 s on 4 vCPUs (Intel Xeon).", "r²SCAN+rVV10 single point with independent-particle optics (8 atoms, 5×5×5 k-mesh, 1 k-point for the optics, 15 empty bands): 26 s on 4 vCPUs (Intel Xeon).", "Together these used 9.2 vCPU-minutes."]}}